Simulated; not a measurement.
{"material": "amorphous Al₅₀Bi₅₀ oxide", "nominal_atomic_percent": {"Al": 20.0, "Bi": 20.0, "O": 60.0}, "how_its_cells_were_made": "The learned potential PET-MAD-S 1.6 cooled 6 melts of about 100 atoms (starting temperature 3700 to 3900 K) at 81 to 85 K/ps, with its pressure corrected to DFT's, to 45% of their starting temperature, and then to 300 K in a few ps. VASP, in r²SCAN+rVV10 without spin, then relaxed each glass's atoms and volume at 0 K. Springs kept the hot anions from pairing. So fast a quench leaves more disorder than a real glass has, and the composition may really crystallise or unmix.", "cell": "Number 1 of 6. One cell's values scatter about the glass's.", "atoms_in_the_cell": {"Al": 20, "Bi": 20, "O": 60}, "structure": {"method": "A learned potential's quench, last relaxed in r²SCAN+rVV10 by our DFT code.", "cubic_cell_side_angstrom": 11.214, "positions_angstrom": {"Al": [[7.52, 8.28, 5.13], [7.29, 2.76, 1.11], [9.59, 3.52, 10.88], [0.98, 2.43, 2.36], [6.79, 4.66, 9.86], [8.7, 3.75, 7.94], [8.79, 9.54, 0.88], [6.04, 9.37, 2.3], [5.1, 1.77, 10.34], [2.08, 2.82, 10.7], [3.05, 7.76, 2.75], [7.86, 2.38, 5.61], [6.29, 5.05, 6.33], [6.89, 4.25, 3.51], [9.82, 6.48, 6.39], [9.86, 4.06, 3.97], [10.59, 1.16, 0.42], [5.57, 6.92, 4.11], [5.77, 1.34, 3.7], [4.14, 9.38, 5.45]], "Bi": [[0.28, 1.04, 8.63], [3.21, 7.34, 10.41], [10.91, 8.15, 3.73], [8.41, 6.29, 1.3], [0.68, 9.29, 0.3], [3.27, 3.81, 4.5], [0.92, 5.59, 1.66], [8.11, 0.81, 9.74], [1.86, 0.54, 5.21], [6.49, 7.36, 8.51], [3.6, 10.43, 8.61], [9.51, 0.33, 3.52], [3.32, 10.81, 2.13], [0.5, 4.15, 6.97], [2.28, 6.92, 6.37], [6.51, 10.95, 6.78], [4.18, 4.45, 1.17], [10.05, 9.54, 6.88], [3.84, 4.43, 8.56], [9.95, 6.82, 9.57]], "O": [[4.03, 7.72, 4.36], [9.42, 10.82, 8.46], [3.22, 10.29, 4.2], [10.33, 2.76, 7.51], [1.55, 2.72, 9.02], [1.83, 9.1, 2.17], [5.62, 11.03, 2.85], [9.96, 5.19, 0.08], [11.01, 11.0, 4.88], [4.57, 4.89, 6.52], [10.34, 6.7, 2.33], [6.96, 3.87, 5.22], [3.37, 6.38, 1.6], [9.47, 8.18, 11.21], [0.07, 3.78, 3.04], [7.15, 4.91, 7.83], [8.35, 9.84, 5.65], [5.31, 5.83, 9.51], [2.58, 3.62, 2.37], [6.97, 4.43, 0.54], [9.11, 7.41, 5.0], [9.25, 2.5, 4.58], [0.2, 7.3, 6.61], [9.66, 9.53, 2.45], [9.03, 2.53, 0.99], [4.39, 10.93, 6.52], [0.67, 2.69, 0.57], [5.58, 5.37, 3.3], [6.57, 6.64, 5.59], [5.23, 0.46, 9.18], [10.96, 1.0, 2.15], [7.79, 6.38, 10.0], [5.52, 3.34, 9.61], [10.35, 5.01, 5.38], [1.59, 6.81, 3.41], [9.75, 5.26, 7.79], [8.49, 4.76, 3.05], [1.09, 7.18, 11.06], [6.59, 2.66, 2.76], [2.53, 9.38, 10.44], [6.87, 1.02, 5.06], [3.53, 1.92, 11.1], [6.71, 8.16, 3.48], [0.67, 0.29, 10.64], [1.72, 2.84, 5.63], [10.07, 1.95, 10.02], [7.1, 9.32, 0.97], [6.48, 1.55, 0.2], [7.86, 2.3, 7.32], [5.94, 9.12, 5.78], [1.97, 1.25, 3.27], [9.21, 11.12, 0.2], [4.36, 2.09, 4.37], [2.74, 4.51, 10.78], [4.38, 8.84, 1.99], [8.96, 7.77, 7.61], [8.33, 3.66, 9.67], [2.64, 6.43, 8.44], [2.85, 8.87, 6.6], [4.83, 8.76, 8.96]]}}, "density": {"method": "The volume that VASP's r²SCAN+rVV10 gave after the learned potential's quench.", "known_error": "It was 4% from the measured density (root mean square) in 45 oxide glasses and dense films.", "g_per_cm3": 6.69}, "thermal_conductivity": {"method": "Calculated by the harmonic theory of Allen and Feldman, in r²SCAN+rVV10 without spin, by our plane-wave PAW DFT code. That relaxed the cell's atoms again at its volume, to 0.003 eV/Å, and found its force constants by perturbation theory, at 500 eV and Γ. They were interpolated to 4×4×4 wavevectors, with the long-ranged forces of the Born charges. A mode's diffusivity sums its couplings to the others by the heat flux, and we gave that sum's delta function a Gaussian's standard deviation of 1.1 meV, which is four spacings of the lower half of the modes. The modes have Bose–Einstein statistics, and the structure is frozen at every temperature. Anharmonicity, the long free paths of sound waves, any electrons' heat and a film's interfaces are left out.", "known_error": "It usually reads low, and it failed its check on films. For about 55 bulk oxide glasses at room temperature, it gave a median 0.8 of the measured value, and 0.65 to 1.1 for eight in ten. About a quarter of those were measured as diffusivities, which we multiplied by our own heat capacities. For 19 oxide and nitride films the median was 0.8 too, but that range was 0.5 to 1.6, and it predicted the changes between one laboratory's films no better than assuming none. In–Zn and In–Ga–Zn oxides read 0.45 to 0.75, and no oxide of Hf or Zr could be checked. Other temperatures are nearly unchecked, and the cold values can be much lower still, as Si₃N₄'s was at 100 K.", "at_300_k_w_per_m_k": 0.695, "along_x_y_and_z_at_300_k_w_per_m_k": [0.714, 0.698, 0.673], "by_temperature_w_per_m_k": {"100 K": 0.319, "150 K": 0.461, "200 K": 0.567, "250 K": 0.642, "300 K": 0.695, "400 K": 0.761, "500 K": 0.799, "600 K": 0.821}}, "dielectric_response": {"method": "Perturbation theory in r²SCAN+rVV10 by our DFT code, on a shifted 2×2×2 mesh, with the ions' part from the harmonic modes at Γ. One soft mode can dominate that part in a cell.", "known_error": "These weren't themselves checked against measurements. In 356 oxide cells both constants were a median 2% above those of a method in VASP, whose static constant erred by about 25% against measured oxides. That one was 1.6 to 1.8 times too high for five of nine films with much La or Zr, and only 0.4 to 0.6 of the four highest measured constants, those of Nb₂O₅, SrTa₂O₆, LaLuO₃ and a bismuth borate.", "electronic_dielectric_constant": 4.36, "static_dielectric_constant": 19.0, "mean_born_charges_e": {"Al": 2.91, "Bi": 3.95, "O": -2.29}}, "run_times": ["r²SCAN+rVV10 relaxation, perturbation theory with a field and Allen–Feldman sums in our DFT code (100 atoms): 582 s on 16 vCPUs (AMD EPYC)."]}